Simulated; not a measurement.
{"formula": "Tl3Ge2Br7", "space_group": "I4/mmm", "property": "relaxed structure and formation energy", "method": {"name": "r²SCAN+rVV10", "program": "our DFT code", "known_error": "On compounds with a large volume per atom in our tests, it missed measured formation enthalpies by 0.06 eV per atom and volumes by 1.7% on average."}, "notes": ["The values with spin–orbit coupling rest on a further run, with no atom moved. All the others leave it out. In our tests on six compounds, our DFT code and VASP differed by 0.01 eV per atom on average in the coupling's effect on the formation energy.", "The hull is built from a list of measured and predicted phases of these elements, in the same method. Most of those were relaxed by a learned potential and then loosely by DFT, which in a few left the potential's cell as it was.", "Without spin–orbit coupling, which lowers free atoms of Tl, Pb, Bi and Po, the cohesive energy is too high.", "A label such as Tl1 counts that element's sites, in the structure's order.", "The formation energy is relative to hcp Tl, diamond Ge and solid Br₂.", "Our list of phases has no other structure of this formula, so none was compared.", "Without spin–orbit coupling, the gap in r²SCAN+rVV10 of a halide of Tl or Pb is typically about 10% too narrow."], "caution": "Some of these results are doubtful; see the notes after them.", "values": {"formation_energy_eV_per_atom": -0.731, "energy_above_hull_meV_per_atom": 53, "cohesive_energy_eV_per_atom": 2.86, "band_gap_eV": 0.95, "gap_is_direct": true, "least_direct_gap_eV": 0.95, "density_g_per_cm3": 5.57, "volume_Å3_per_atom": 32.73, "magnetic_order": "none", "formation_energy_with_spin_orbit_eV_per_atom": -0.682, "band_gap_with_spin_orbit_eV": 0.88, "least_direct_gap_with_spin_orbit_eV": 0.88, "dimensions_of_bonding": 3, "is_polar": false, "nearest_neighbours_Å": {"Ge–Br": 2.69, "Tl–Br": 3.17}, "neighbours": {"Tl1": "12 Br (8 at 3.77 and 4 at 3.82 Å) [TlBr₁₂ cuboctahedron]", "Tl2": "5 Br (1 at 3.17 and 4 at 3.48 Å) [4 more Br at 3.87 Å]", "Ge": "6 Br (1 at 2.69, 4 at 2.70 and 1 at 2.79 Å) [GeBr₆ octahedron, angles 87 to 93°]", "Br1": "2 Ge at 2.79 Å (180° apart) and 4 Tl at 3.82 Å", "Br2": "1 Ge at 2.69 Å and 1 Tl at 3.17 Å (Ge–Br–Tl 180°)", "Br3": "2 Ge at 2.70 Å (174° apart) and 4 Tl (2 at 3.48 and 2 at 3.77 Å)"}, "lowest_mixture_of_other_formulas": [{"formula": "TlGeBr3", "space_group": "P2_12_12_1", "share_of_atoms": 0.833, "formation_energy_eV_per_atom": -0.75, "structure_is_by_analogy": true}, {"formula": "TlBr", "space_group": "Pm-3m", "share_of_atoms": 0.167, "formation_energy_eV_per_atom": -0.954, "structure_is_from": "the Materials Project"}], "energy_above_that_mixture_meV_per_atom": 53}, "structure": {"cell": {"a": 5.398, "c": 26.957}, "sites": [["Tl", "2a", 0, 0, 0], ["Tl", "4e", 0, 0, 0.1792], ["Ge", "4e", 0, 0, 0.3967], ["Br", "2b", 0, 0, 0.5], ["Br", "4e", 0, 0, 0.2969], ["Br", "8g", 0, 0.5, 0.0979]], "relaxed_in": "r²SCAN+rVV10", "before_relaxation": {"source": "a calculated one from the Alexandria database", "space_group": "I4/mmm", "cell": {"a": 5.525, "c": 27.475}, "sites": [["Tl", "2a", 0, 0, 0], ["Tl", "4e", 0, 0, 0.1798], ["Ge", "4e", 0, 0, 0.3963], ["Br", "2b", 0, 0, 0.5], ["Br", "4e", 0, 0, 0.2978], ["Br", "8g", 0, 0.5, 0.0993]]}}, "notes_on_the_results": {"notes": ["A learned potential took the relaxation's first steps, and DFT finished it. Its relaxation looked for no distortion of lower symmetry, except any that an order of spins or orbitals brings. A separate calculation of its harmonic phonons, in the same method, gave an imaginary mode. That may mean that the crystal would distort at 0 K. These values are for the structure as given.", "No moments survive from a start with parallel spins.", "The band gap is direct, at the zone-boundary point k = (0.5, 0.5, 0). The valence bands are as high at the zone-boundary point k = (0.5, 0.5, 0.5), to within 0.01 eV. Here k is in the reciprocal axes of the conventional cell."]}, "run_times": {"relaxation_and_ground_state": ["The learned potential PET-MAD, first guess at the structure, which DFT may not use (12 atoms): 15 s on 4 vCPUs (AMD EPYC).", "Our DFT code, r²SCAN+rVV10 single point, 2 runs (12 atoms): 10 s (49 k-points) and 25 s (25 k-points, spin-polarised) on 4 vCPUs (AMD EPYC).", "Our DFT code, r²SCAN+rVV10 relaxation (12 atoms, 25 k-points, 8 steps): 70 s on 4 vCPUs (AMD EPYC).", "Our DFT code, r²SCAN+rVV10 relaxation (12 atoms, 100 k-points, 4 steps): 28 s on 16 vCPUs (AMD EPYC).", "Our DFT code, r²SCAN+rVV10 single point with band energies (12 atoms, 64 k-points, bands at 51 k-points): 9 s on 16 vCPUs (AMD EPYC).", "Our DFT code, r²SCAN+rVV10 single point with band energies (12 atoms, 64 k-points, bands at 9 k-points): 25 s on 4 vCPUs (Intel Xeon).", "Our DFT code, r²SCAN+rVV10+SOC single point with band energies (12 atoms, 49 k-points, bands at 10 k-points): 41 s on 16 vCPUs (AMD EPYC).", "Together these used 30 vCPU-minutes."]}}